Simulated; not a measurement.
{"formula": "Pt4Cu3Al2", "space_group": "P-3m1", "property": "optical response and colour of a metal", "method": {"name": "r²SCAN", "program": "dft", "known_error": "In our tests on 21 metals, its reflectance near 633 nm missed the measured one by 4 percentage points in the median, but by 19 to 28 in copper, TiN and AuAl₂, and in an earlier test by 38 in VN."}, "notes": ["The spectrum is that of independent particles, without local fields or spin–orbit coupling. The free electrons' damping isn't calculated, but taken as 0.1 eV. The transitions between bands are smeared by 0.1 eV, and their lifetimes, which would smooth peaks and dips, are left out.", "A reflectance is a flat surface's at normal incidence, and the colour is that of its mirror reflection in daylight. They and ε are means over polarisations. The film is free-standing and has that mean ε, and the sunlight is AM1.5G. The sphere is far smaller than the wavelength, and a value for a range is a mean over photon energy.", "r²SCAN puts the filled d bands of Cu too high, so any transitions from them begin too low, in a true metal by some tenths of an eV.", "The lowest plasmon is taken as the first energy at which ε₁ rises through zero with an ε₂ under 2, or under 5 if that zero is sharp. The strongest peak of energy loss can lie far higher. Over 8 eV ε₁ often grazes zero, so the plasmon can be many eV wide, and another zero could have counted. Its energy hasn't been tested against measurement."], "structure": {"cell": {"a": 4.206, "c": 7.961}, "sites": [["Pt", "2c", 0, 0, 0.3245], ["Pt", "2d", "1/3", "2/3", 0.112], ["Cu", "1a", 0, 0, 0], ["Cu", "2d", "1/3", "2/3", 0.4641], ["Al", "2d", "1/3", "2/3", 0.7805]], "relaxed_in": "r²SCAN", "starting_structure": "a calculated one from the Alexandria database"}, "values": {"unscreened_plasma_energy_of_free_electrons_eV": 5.78, "least_unscreened_plasma_energy_over_polarisations_eV": 4.08, "polarisation_of_plasmon_and_onset": "across c", "lowest_plasmon_eV": 20.41, "interband_onset_eV": null, "reflectance_percent": {"450 nm": 51, "550 nm": 57, "633 nm": 64, "650 nm": 65}, "permittivity_at_633_nm": {"ε1": -9.1, "ε2": 15}, "interband_ε2": {"0.5 eV": 30, "0.75 eV": 46, "1 eV": 35, "1.25 eV": 33, "1.5 eV": 26, "2 eV": 14, "3 eV": 8.6, "5 eV": 6.4}, "plasmonic_quality_−ε1/ε2_at_633_nm": 0.6, "colour_CIELAB": {"L*": 81, "a*": 2, "b*": 7, "C*": 7}, "sunlight_absorbed_by_an_opaque_piece_percent": 35, "daylight_through_a_10_nm_film_percent": 31, "width_of_hyperbolic_range_eV": 0.0, "absorption_of_a_small_sphere_in_water_um2_per_um3": {"400 to 700 nm": 23, "700 to 1350 nm": 4.4}, "mean_interband_ε2_from_800_to_2500_nm": 35}, "ground_state": {"method": "r²SCAN", "program": "dft", "energy_above_hull_meV_per_atom": 54, "magnetic_order": "none"}, "notes_on_the_results": {"notes": ["The free electrons' plasma energy is 5.78 eV (6.5 across c and 4.1 along c). The plasmon is given for light polarised across c, where the crystal conducts best. That polarisation's ε₁ first rises through zero at 3.60 eV, but with an ε₂ of 7.5 that is too damped to count as a plasmon. The lowest zero that is sharp, or has little loss, is the plasmon at 20.41 eV.", "Up to 8 eV, the mean ε₂ of the transitions between bands has a local peak of 47 at 0.8 eV. For light polarised across c, the ε₂ of the transitions between bands is already over 1 at 0.3 eV, the lowest energy that is looked at, so no onset is given. A clear window, in which it stays under 1 just above the plasmon, is looked for only where the plasmon lies under 5 eV.", "The absorption of a small sphere of it in water has no strong, clear peak between 0.5 and 5 eV, but rises to 60 μm² per μm³ by 5 eV. The sphere's plasmon needs ε₁ near −3.5 and a small ε₂.", "From 0.51 eV to 1.09 eV, ε₁ is negative for one polarisation and positive for another, and that is the widest of several such stretches. But to count as hyperbolic it has to be larger in size than ε₂ in both, and no such range is 0.05 eV wide. Within that stretch it comes nearest at 0.64 eV, where ε is −70 + 49i across c and 21 + 58i along c.", "The remaining notes are on the crystal's structure and ground state.", "The crystal's relaxation began in space group C2/m with 9 atoms in the primitive cell, and ended within 0.03 Å of the higher symmetry of space group P-3m1."]}, "run_times": {"this_property": ["r²SCAN single point with independent-particle optics (9 atoms, 500 k-points, 128 bands, k·p interpolation between the k-points): 2.6 min on 4 vCPUs (AMD EPYC)."]}}